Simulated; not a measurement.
{"formula": "Sc3NiCu2Zn3", "space_group": "P-62m", "property": "electric field gradients and quadrupole couplings", "method": {"name": "r²SCAN", "program": "our DFT code", "known_error": "In our tests on 74 crystals, 83 quadrupole couplings of various elements lay typically 10% from the measured ones, and within 25% four times in five, though small ones can be far off."}, "notes": ["The gradients are for atoms at rest. Vzz is the tensor's principal value of largest size. A coupling is the size of eQVzz/h, for the isotope's tabulated quadrupole moment Q (Stone, IAEA, INDC(NDS)-0833, 2021).", "The gradient at Ni is less sure than the known error says. In our repeats of gradients over 0.3 × 10²¹ V/m² that passed our other checks, our DFT code's and VASP's sizes differed by over a quarter at 17 of 48 sites of Ni and 12 of 44 of Ir, against 4% of all others."], "caution": "Some of these results are doubtful; see the notes after them.", "structure": {"cell": {"a": 6.715, "c": 3.659}, "sites": [["Sc", "3f", 0.4025, 0, 0], ["Ni", "1a", 0, 0, 0], ["Cu", "2d", "1/3", "2/3", 0.5], ["Zn", "3g", 0.7529, 0, 0.5]], "relaxed_in": "r²SCAN", "starting_structure": "a calculated one from the Open Quantum Materials Database"}, "values": {"sites": {"Sc": {"Vzz_1e21_V_per_m2": 0.95, "asymmetry": 0.9, "isotope": "45Sc", "quadrupole_coupling_size_MHz": 5.06, "highest_NQR_line_MHz": 0.99}, "Ni": {"Vzz_1e21_V_per_m2": 0.44, "asymmetry": 0.0, "isotope": "61Ni", "quadrupole_coupling_size_MHz": 1.73, "highest_NQR_line_MHz": 0.866}, "Cu": {"Vzz_1e21_V_per_m2": 2.33, "asymmetry": 0.0, "Vzz_axis": "along c", "isotope": "63Cu", "quadrupole_coupling_size_MHz": 12.4, "highest_NQR_line_MHz": 6.2}, "Zn": {"Vzz_1e21_V_per_m2": 1.19, "asymmetry": 0.62, "isotope": "67Zn", "quadrupole_coupling_size_MHz": 3.52, "highest_NQR_line_MHz": 0.993}}}, "ground_state": {"method": "r²SCAN", "program": "our DFT code", "energy_above_hull_meV_per_atom": 26, "magnetic_order": "none"}, "notes_on_the_results": {"notes": ["By Löwdin's projections, Cu's d orbitals hold 9.71 electrons, and dxy + dx²−y² − (dxz + dyz)/2 − dz² is +0.02, with z along the axis of Vzz. These counts move charge from anions to cations, so they compare only between sites with like neighbours, and to about 0.03 electron. A positive imbalance makes Vzz more positive, but uneven p orbitals, which aren't counted, often outweigh it.", "At Sc, Ni and Zn, a coarser mesh of k-points may change the gradient by up to a quarter, or by 0.04 × 10²¹ V/m² where it is small.", "Where the asymmetry is near 1, Vzz's sign and axis say little."]}, "run_times": {"this_property": ["Our DFT code, r²SCAN single point with electric field gradients (9 atoms, 3,168 k-points): 27 s on 16 vCPUs (AMD EPYC).", "Our DFT code, r²SCAN single point with electric field gradients (9 atoms, 1,700 k-points): 61 s on 4 vCPUs (AMD EPYC).", "Our DFT code, r²SCAN single point (9 atoms, 832 k-points): 45 s on 4 vCPUs (AMD EPYC).", "Together these used 14 vCPU-minutes."]}}